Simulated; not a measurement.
{"formula": "BeGeAsP", "space_group": "I2_12_12_1", "property": "Seebeck coefficient against doping and temperature", "of": {"carriers": "electrons"}, "method": {"name": "Boltzmann equation at a constant relaxation time, on HSE06's bands with spin–orbit coupling, as our own script fitted them to its levels and r²SCAN's", "program": "The DFT code and BoltzTraP2 26.3.1", "known_error": "In our tests on 16 doped crystals with gaps under 1 eV in r²SCAN, it missed 66 measured coefficients by 20 μV/K in the median, and nine in ten by under 70."}, "notes": ["Each mass is that of one parabolic band with as many electrons and the same conductivity or Seebeck coefficient.", "The values without an axis are for grains of all orientations side by side.", "While one sign of carrier conducts, the coefficient depends on how the relaxation time changes with energy, and not on its length. The second set of values has scattering in proportion to the density of states, which in doped crystals missed measurements by more, nearly always falling short, and sometimes had the wrong sign.", "Doping only moves the Fermi level in the static crystal's bands, which is crude at 10²¹ per cm³. Phonon drag and polarons are left out, and whether the crystal can be so doped or so heated isn't calculated."], "structure": {"cell": {"a": 5.284, "b": 5.297, "c": 10.628}, "sites": [["Be", "4c", 0, 0.25, 0.1184], ["Ge", "4c", 0, 0.25, 0.6221], ["As", "4a", 0.2182, 0, 0.25], ["P", "4b", 0.25, 0.4777, 0]], "relaxed_in": "r²SCAN", "starting_structure": "a calculated one from the Open Quantum Materials Database"}, "values": {"net_doping_per_cm3": [1e+18, 1e+19, 1e+20, 1e+21], "seebeck_coefficient_microvolt_per_K": {"300 K": [-435, -246, -97, -36], "600 K": [-549, -354, -180, -73], "900 K": [-624, -427, -242, -109]}, "seebeck_coefficient_with_scattering_by_density_of_states_microvolt_per_K": {"300 K": [-360, -178, -52, -13], "600 K": [-469, -276, -109, -28], "900 K": [-534, -338, -158, -46]}, "seebeck_coefficient_by_axis_microvolt_per_K": {"a": {"300 K": [-441, -250, -93, -35], "600 K": [-545, -349, -172, -72], "900 K": [-616, -419, -234, -108]}, "b": {"300 K": [-427, -238, -99, -36], "600 K": [-548, -354, -183, -74], "900 K": [-626, -430, -246, -111]}, "c": {"300 K": [-438, -251, -104, -37], "600 K": [-560, -364, -189, -74], "900 K": [-634, -437, -251, -109]}}, "conductivity_over_relaxation_time_1e18_per_ohm_m_s": {"300 K": [0.069, 0.67, 6.0, 53], "600 K": [0.062, 0.61, 5.8, 52], "900 K": [0.058, 0.58, 5.6, 52]}, "conductivity_over_relaxation_time_by_axis_1e18_per_ohm_m_s": {"a": {"300 K": [0.087, 0.86, 7.8, 59], "600 K": [0.078, 0.77, 7.2, 59], "900 K": [0.071, 0.71, 6.8, 58]}, "b": {"300 K": [0.078, 0.75, 6.4, 59], "600 K": [0.067, 0.66, 6.3, 59], "900 K": [0.063, 0.63, 6.2, 58]}, "c": {"300 K": [0.042, 0.41, 4.0, 41], "600 K": [0.04, 0.4, 4.0, 40], "900 K": [0.04, 0.4, 4.0, 39]}}, "undoped_seebeck_coefficient_microvolt_per_K": {"600 K": 75, "900 K": 69}, "undoped_seebeck_coefficient_with_scattering_by_density_of_states_microvolt_per_K": {"600 K": 187, "900 K": 89}, "undoped_seebeck_coefficient_by_axis_microvolt_per_K": {"a": {"600 K": -56, "900 K": -11}, "b": {"600 K": 54, "900 K": 46}, "c": {"600 K": 294, "900 K": 210}}, "undoped_conductivity_over_relaxation_time_1e18_per_ohm_m_s": {"600 K": 1.1e-05, "900 K": 0.0018}, "undoped_conductivity_over_relaxation_time_by_axis_1e18_per_ohm_m_s": {"a": {"600 K": 1.3e-05, "900 K": 0.002}, "b": {"600 K": 1.2e-05, "900 K": 0.0019}, "c": {"600 K": 8.9e-06, "900 K": 0.0014}}, "undoped_carriers_of_each_sign_per_cm3": {"600 K": 86000000000000.0, "900 K": 1.4e+16}, "fermi_level_above_the_conduction_band_bottom_eV": {"300 K": [-0.06, 0.01, 0.11, 0.38], "600 K": [-0.19, -0.06, 0.08, 0.37], "900 K": [-0.34, -0.16, 0.04, 0.35]}, "conductivity_mass_in_electron_masses": {"300 K": [0.41, 0.42, 0.47, 0.53], "600 K": [0.46, 0.46, 0.48, 0.54], "900 K": [0.49, 0.49, 0.5, 0.55]}, "seebeck_mass_in_electron_masses": {"300 K": [0.63, 0.66, 0.75, 1.2], "600 K": [0.77, 0.78, 0.87, 1.3], "900 K": [0.92, 0.92, 0.99, 1.3]}, "highest_power_factor_over_relaxation_time_1e10_W_per_m_K2_s": {"300 K": 7.6, "600 K": 28, "900 K": 62}, "doping_at_that_power_factor_per_cm3": {"300 K": 5e+20, "600 K": 1e+21, "900 K": 1e+21}, "seebeck_coefficient_at_that_power_factor_microvolt_per_K": {"300 K": -51, "600 K": -73, "900 K": -109}, "with_a_coefficient_of_at_least_100_microvolt_per_K": {"highest_power_factor_over_relaxation_time_1e10_W_per_m_K2_s": {"300 K": 5.7, "600 K": 26}, "doping_at_that_power_factor_per_cm3": {"300 K": 7e+19, "600 K": 5e+20}, "seebeck_coefficient_at_that_power_factor_microvolt_per_K": {"300 K": -112, "600 K": -100}}, "gap_of_these_bands_eV": 1.32}, "ground_state": {"method": "r²SCAN", "program": "dft", "energy_above_hull_meV_per_atom": 8, "magnetic_order": "none"}, "notes_on_the_results": {"notes": ["The bands are r²SCAN's, corrected by a fit to HSE06's own levels at 59 k-points. Near the edges the fit misses a point that is left out of it by about 5 meV, on average.", "The bands have a gap of 1.32 eV, against a gap of 0.91 eV in r²SCAN with spin–orbit coupling.", "Within 0.3 eV of their bottom, the conduction bands have minima at a point near k = (0, 0, 0.88) (2 valleys) and at the zone-boundary point k = (0, 0, 1) (one valley, 0.19 eV higher). Here k is in the reciprocal axes of the conventional cell. Valleys with a barrier of under 15 meV between them count as one. Where two bands cross, the interpolation can make the crossing look like a valley.", "The sums count the calculated bands' states within 1.2 eV of the band edges, with BoltzTraP2's limit on the Fermi function's argument (fd._FD_XMAX) set to 60. For the second set, our script finds the mean squared velocity at each energy in bins of 0.005 meV, on up to eight randomly shifted k-meshes.", "BoltzTraP2 interpolated the bands from 480 k-points that symmetry leaves distinct, and misses further points near the edges by about 1 meV. As a check, the sums were repeated with those further points in the interpolation, with other random shifts. That changes the given tables of Seebeck coefficients and conductivities by 1% or less, with a coefficient's size taken as at least 86 μV/K and at most 500.", "The undoped values hang on the gap, and the coefficient above all on the assumption that electrons and holes have the same relaxation time. At 600 and 900 K they hold only for a perfect crystal, since a real one's defects can outnumber so few carriers. At 300 K so few carriers cross the gap that they aren't given.", "The highest power factor is sought among the dopings of 10¹⁷ to 10²¹ per cm³ that give the coefficient the carriers' own sign, and leave the Fermi level within 0.5 eV of the gap. At 600 and 900 K it is still rising at one of those limits. At 300 and 600 K its coefficient is under 100 μV/K in size, so the carriers' own conduction of heat would leave a poor thermoelectric.", "The remaining notes are on the crystal's structure and ground state.", "At its size, the gap in r²SCAN is typically 20 to 40% too narrow, by our tests, and can be under half the real one."]}, "run_times": {"this_property": ["r²SCAN+SOC single point with band energies, 7 runs (8 atoms, 128 k-points): from 12 s (bands at 11 k-points) to 38 s (bands at 48 k-points) on 16 vCPUs, summing to 2.9 min.", "Gaussian-process model of a hybrid's correction to the bands, 3 runs: 2 s each on 4 vCPUs (Intel Xeon), summing to 6 s.", "HSE06+SOC single point with band energies, 2 runs (8 atoms, 32 k-points, light settings): 1.8 min (bands at 20 k-points) and 2.9 min (bands at 28 k-points) on 16 vCPUs (AMD EPYC).", "BoltzTraP2, band interpolation and Boltzmann transport, 2 runs (8 atoms, 16 bands): 65 s (516 irreducible k-points) and 66 s (480 irreducible k-points) on 4 vCPUs (AMD EPYC).", "BoltzTraP2, band interpolation and search for valleys (8 atoms, 16 bands, 480 irreducible k-points): 24 s on 4 vCPUs (Intel Xeon).", "Together these used 2.2 vCPU-hours."]}}